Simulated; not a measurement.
{"formula": "Ni2ZnIn2", "space_group": "Immm", "property": "Bader charges", "method": {"name": "r²SCAN, with Bader's analysis of the density", "program": "our DFT code", "known_error": "In our tests on over 100 crystals, our DFT code's and VASP's mean charges of an element differed by 0.01 e in the median, and by about 0.3 e at most, in perchlorates, where our DFT code's match a calculation with all the electrons."}, "notes": ["A Bader charge is not an oxidation state: in a salt it's usually smaller, and in an alloy it also counts how the atoms share the space.", "Our own script averages the atoms' charges, and gives any maximum of the density on a bond between two like atoms of a non-metal or metalloid to those atoms.", "Electrons between the atoms, as in an electride, count as an atom's unless the density has a maximum there."], "structure": {"cell": {"a": 3.93, "b": 5.19, "c": 7.674}, "sites": [["Ni", "4g", 0, 0.2632, 0], ["Zn", "2b", 0, 0.5, 0.5], ["In", "4i", 0, 0, 0.3019]], "relaxed_in": "r²SCAN", "starting_structure": "a calculated one from the Alexandria database"}, "values": {"mean_charges_e": {"Ni": -0.49, "Zn": 0.13, "In": 0.43}, "mean_basin_volumes_Å3": {"Ni": 14.2, "Zn": 13.5, "In": 18.2}}, "ground_state": {"method": "r²SCAN", "program": "our DFT code", "energy_above_hull_meV_per_atom": 65, "magnetic_order": "none"}, "run_times": {"this_property": ["Our DFT code, r²SCAN single point with Bader charges (5 atoms, 1,200 k-points): 24 s on 4 vCPUs (AMD EPYC)."]}}